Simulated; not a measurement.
{"series": "Guests making the same hops into vacancies of amorphous Ti₃₈B₂₅N₃₇: hop 4, between sites of Ti", "what_changes": "the guest", "about": "These values are gathered from the members' own records, and the series may have further members that aren't given here. A pair of members is compared in the methods that have both. The methods disagree on it if two put it in opposite orders, each by more than any stated margin, and it's otherwise too close to tell if one is within that margin. Signs are counted likewise. A percentage is null where the mean size is within the margin. Agreement between methods doesn't show that they're right.", "quantities": [{"quantity": "the energy of putting the guest on that site, against both elements, in eV", "methods_and_checks": ["Plane-wave PAW DFT, on paths that a learned potential proposed, in cells of 100 to 120 atoms that learned potentials quenched. The other methods are single points on them, and PBEsol's and RPBE's are scaled to their own volumes. This sort of host hasn't been checked. In metallic glasses, changes between guests in the main method's mean activation over the host's own atom missed those in measured activation energies of diffusion by 105% of their size. Sites differ, and one guest's barriers in one host scatter by a median 60% of their mean."], "members": [{"member": "Li", "r²SCAN": 1.52, "PBEsol": 1.82, "RPBE": 1.33}, {"member": "Be", "r²SCAN": 1.93, "PBEsol": 2.08, "RPBE": 1.71}, {"member": "B", "r²SCAN": 3.78, "PBEsol": 3.82, "RPBE": 3.36}, {"member": "Na", "r²SCAN": 3.22, "PBEsol": 3.62, "RPBE": 3.13}, {"member": "Mg", "r²SCAN": 1.96, "PBEsol": 2.22, "RPBE": 1.92}, {"member": "Al", "r²SCAN": 1.77, "PBEsol": 1.84, "RPBE": 1.69}, {"member": "Si", "r²SCAN": 3.37, "PBEsol": 3.02, "RPBE": 3.13}, {"member": "P", "r²SCAN": 3.76, "PBEsol": 3.67, "RPBE": 3.43}, {"member": "K", "r²SCAN": 5.67, "PBEsol": 5.83, "RPBE": 5.62}, {"member": "V", "r²SCAN": 0.75, "PBEsol": 0.71, "RPBE": 0.69}, {"member": "Cr"}, {"member": "Mn"}, {"member": "Fe"}, {"member": "Co"}, {"member": "Ni"}, {"member": "Cu", "r²SCAN": 3.5, "PBEsol": 3.58, "RPBE": 3.26}, {"member": "Zn", "r²SCAN": 3.59, "PBEsol": 3.75, "RPBE": 3.45}, {"member": "Ga", "r²SCAN": 3.83, "PBEsol": 3.81, "RPBE": 3.65}, {"member": "Ge", "r²SCAN": 4.43, "PBEsol": 4.23, "RPBE": 4.01}, {"member": "Y", "r²SCAN": 2.17, "PBEsol": 2.14, "RPBE": 1.99}, {"member": "Zr", "r²SCAN": 1.02, "PBEsol": 0.96, "RPBE": 0.85}, {"member": "Nb", "r²SCAN": 1.27, "PBEsol": 1.19, "RPBE": 1.1}, {"member": "Mo", "r²SCAN": 2.09, "PBEsol": 1.89, "RPBE": 1.87}, {"member": "Ru", "r²SCAN": 2.44, "PBEsol": 2.42, "RPBE": 2.3}, {"member": "Rh", "r²SCAN": 2.54, "PBEsol": 2.56, "RPBE": 2.36}, {"member": "Pd", "r²SCAN": 3.33, "PBEsol": 3.29, "RPBE": 3.03}, {"member": "Ag", "r²SCAN": 4.92, "PBEsol": 4.87, "RPBE": 4.59}, {"member": "In", "r²SCAN": 5.14, "PBEsol": 5.24, "RPBE": 5.08}, {"member": "Sn", "r²SCAN": 5.5, "PBEsol": 5.41, "RPBE": 5.16}, {"member": "Sb", "r²SCAN": 5.94, "PBEsol": 5.69, "RPBE": 5.44}, {"member": "La", "r²SCAN": 3.91, "PBEsol": 3.8, "RPBE": 3.41}, {"member": "Hf", "r²SCAN": 0.8, "PBEsol": 0.79, "RPBE": 0.73}, {"member": "Ta", "PBEsol": 1.1, "RPBE": 1.03}, {"member": "W", "r²SCAN": 2.37, "PBEsol": 2.13, "RPBE": 2.12}, {"member": "Re", "r²SCAN": 2.68, "PBEsol": 2.51, "RPBE": 2.52}, {"member": "Ir", "r²SCAN": 3.03, "PBEsol": 3.0, "RPBE": 2.82}, {"member": "Pt", "r²SCAN": 3.6, "PBEsol": 3.55, "RPBE": 3.29}, {"member": "Au", "r²SCAN": 4.97, "PBEsol": 4.98, "RPBE": 4.57}, {"member": "Bi", "r²SCAN": 7.04, "PBEsol": 6.8, "RPBE": 6.47}]}, {"quantity": "the guest's binding to the vacancy, positive where they attract, in eV", "methods_and_checks": ["Plane-wave PAW DFT, on paths that a learned potential proposed, in cells of 100 to 120 atoms that learned potentials quenched. The other methods are single points on them, and PBEsol's and RPBE's are scaled to their own volumes. This sort of host hasn't been checked. In metallic glasses, changes between guests in the main method's mean activation over the host's own atom missed those in measured activation energies of diffusion by 105% of their size. Sites differ, and one guest's barriers in one host scatter by a median 60% of their mean."], "members": [{"member": "Li", "r²SCAN": 0.13, "PBEsol": 0.13, "RPBE": 0.13}, {"member": "Be", "note": "Its record lists a doubt.", "r²SCAN": 0.33, "PBEsol": 0.36, "RPBE": 0.3}, {"member": "B", "note": "Its record lists a doubt.", "r²SCAN": 1.65, "PBEsol": 1.65, "RPBE": 1.53}, {"member": "Na", "note": "The pair falls from its start with hardly any barrier, so that is no resting place."}, {"member": "Mg", "r²SCAN": 0.54, "PBEsol": 0.51, "RPBE": 0.51}, {"member": "Al", "r²SCAN": 0.55, "PBEsol": 0.46, "RPBE": 0.44}, {"member": "Si", "r²SCAN": 0.77, "PBEsol": 0.61, "RPBE": 0.65}, {"member": "P", "note": "The guest's places with and without the vacancy are 1.2 Å apart, so the difference between two sites might count as binding."}, {"member": "K", "note": "The guest's places with and without the vacancy are 2.7 Å apart, so the difference between two sites would count as binding."}, {"member": "V", "r²SCAN": -0.27, "PBEsol": -0.18, "RPBE": -0.21}, {"member": "Cr"}, {"member": "Mn"}, {"member": "Fe"}, {"member": "Co"}, {"member": "Ni"}, {"member": "Cu", "r²SCAN": 0.22, "PBEsol": 0.16, "RPBE": 0.21}, {"member": "Zn", "r²SCAN": 0.5, "PBEsol": 0.49, "RPBE": 0.48}, {"member": "Ga", "note": "The pair falls from its start with hardly any barrier, so that is no resting place."}, {"member": "Ge", "note": "Its record lists a doubt.", "r²SCAN": 0.2, "PBEsol": 0.1, "RPBE": 0.24}, {"member": "Y", "note": "The guest's places with and without the vacancy are 1.2 Å apart, so the difference between two sites might count as binding."}, {"member": "Zr", "r²SCAN": 0.38, "PBEsol": 0.35, "RPBE": 0.26}, {"member": "Nb", "r²SCAN": 0.05, "PBEsol": 0.16, "RPBE": 0.02}, {"member": "Mo", "r²SCAN": -0.26, "PBEsol": -0.14, "RPBE": -0.2}, {"member": "Ru", "note": "Beside the vacancy the guest led to an arrangement that is lower for the host's own atom too, and that gain would count as binding."}, {"member": "Rh", "r²SCAN": -0.18, "PBEsol": -0.16, "RPBE": -0.19}, {"member": "Pd", "r²SCAN": -0.21, "PBEsol": -0.17, "RPBE": -0.23}, {"member": "Ag", "note": "The guest's places with and without the vacancy are 2.8 Å apart, so the difference between two sites would count as binding."}, {"member": "In", "note": "The pair falls from its start with hardly any barrier, so that is no resting place."}, {"member": "Sn", "note": "Its record lists a doubt.", "r²SCAN": 0.54, "PBEsol": 0.37, "RPBE": 0.56}, {"member": "Sb", "r²SCAN": 0.47, "PBEsol": 0.37, "RPBE": 0.42}, {"member": "La", "note": "The guest's places with and without the vacancy are 2.5 Å apart, so the difference between two sites would count as binding."}, {"member": "Hf", "r²SCAN": 0.28, "PBEsol": 0.27, "RPBE": 0.2}, {"member": "Ta", "r²SCAN": 0.1, "PBEsol": 0.2, "RPBE": 0.08}, {"member": "W", "r²SCAN": -0.11, "PBEsol": -0.02, "RPBE": -0.06}, {"member": "Re", "r²SCAN": -0.28, "PBEsol": -0.18, "RPBE": -0.19}, {"member": "Ir", "r²SCAN": -0.16, "PBEsol": -0.14, "RPBE": -0.15}, {"member": "Pt", "r²SCAN": -0.12, "PBEsol": -0.08, "RPBE": -0.15}, {"member": "Au", "note": "The guest's places with and without the vacancy are 2.2 Å apart, so the difference between two sites would count as binding."}, {"member": "Bi", "r²SCAN": 0.53, "PBEsol": 0.5, "RPBE": 0.43}]}, {"quantity": "the hop's barrier, in eV", "methods_and_checks": ["Plane-wave PAW DFT, on paths that a learned potential proposed, in cells of 100 to 120 atoms that learned potentials quenched. The other methods are single points on them, and PBEsol's and RPBE's are scaled to their own volumes. This sort of host hasn't been checked. In metallic glasses, changes between guests in the main method's mean activation over the host's own atom missed those in measured activation energies of diffusion by 105% of their size. Sites differ, and one guest's barriers in one host scatter by a median 60% of their mean."], "members": [{"member": "Li", "r²SCAN": 0.27, "PBEsol": 0.28, "RPBE": 0.19}, {"member": "Be", "note": "Its record lists a doubt.", "r²SCAN": 0.05, "PBEsol": 0.15, "RPBE": 0.04}, {"member": "B", "note": "Its record lists a doubt.", "r²SCAN": 1.29, "PBEsol": 1.2, "RPBE": 1.18}, {"member": "Na", "note": "The guest hardly rests at its start, as its path rises by under 0.05 eV, on the band or in the single points."}, {"member": "Mg", "r²SCAN": 0.41, "PBEsol": 0.41, "RPBE": 0.35}, {"member": "Al", "r²SCAN": 0.87, "PBEsol": 0.77, "RPBE": 0.74}, {"member": "Si", "r²SCAN": 1.01, "PBEsol": 0.95, "RPBE": 0.85}, {"member": "P", "note": "Its record lists a doubt.", "r²SCAN": 0.58, "PBEsol": 0.56, "RPBE": 0.5}, {"member": "K", "note": "From both sites the guest relaxed to within 1 Å of one place, so it makes no hop between them."}, {"member": "Ti", "r²SCAN": 1.06, "PBEsol": 1.11, "RPBE": 1.04}, {"member": "V", "r²SCAN": 1.21, "PBEsol": 1.54, "RPBE": 1.33}, {"member": "Cr"}, {"member": "Mn"}, {"member": "Fe"}, {"member": "Co"}, {"member": "Ni"}, {"member": "Cu", "r²SCAN": 0.2, "PBEsol": 0.3, "RPBE": 0.09}, {"member": "Zn", "r²SCAN": 0.17, "PBEsol": 0.21, "RPBE": 0.06}, {"member": "Ga", "note": "The guest hardly rests at its start, as its path rises by under 0.05 eV, on the band or in the single points."}, {"member": "Ge", "note": "Its record lists a doubt.", "r²SCAN": 0.09, "PBEsol": 0.13, "RPBE": 0.13}, {"member": "Y", "note": "The guest hardly rests at its start, as its path rises by under 0.05 eV, on the band or in the single points."}, {"member": "Zr", "r²SCAN": 0.23, "PBEsol": 0.31, "RPBE": 0.29}, {"member": "Nb", "r²SCAN": 1.16, "PBEsol": 1.26, "RPBE": 1.13}, {"member": "Mo", "r²SCAN": 1.49, "PBEsol": 1.68, "RPBE": 1.49}, {"member": "Ru", "note": "Its record lists a doubt.", "r²SCAN": 2.34, "PBEsol": 2.51, "RPBE": 2.07}, {"member": "Rh", "r²SCAN": 1.44, "PBEsol": 1.59, "RPBE": 1.27}, {"member": "Pd", "r²SCAN": 0.28, "PBEsol": 0.49, "RPBE": 0.21}, {"member": "Ag", "note": "From both sites the guest relaxed to within 1 Å of one place, so it makes no hop between them."}, {"member": "In", "note": "The guest hardly rests at its start, as its path rises by under 0.05 eV, on the band or in the single points."}, {"member": "Sn", "note": "Its record lists a doubt.", "r²SCAN": 0.16, "PBEsol": 0.1, "RPBE": 0.12}, {"member": "Sb", "r²SCAN": 0.67, "PBEsol": 0.56, "RPBE": 0.62}, {"member": "La", "note": "From both sites the guest relaxed to within 1 Å of one place, so it makes no hop between them."}, {"member": "Hf", "r²SCAN": 0.41, "PBEsol": 0.48, "RPBE": 0.46}, {"member": "Ta", "r²SCAN": 1.26, "PBEsol": 1.37, "RPBE": 1.2}, {"member": "W", "r²SCAN": 1.77, "PBEsol": 1.82, "RPBE": 1.68}, {"member": "Re", "r²SCAN": 1.95, "PBEsol": 2.09, "RPBE": 1.89}, {"member": "Ir", "r²SCAN": 1.9, "PBEsol": 1.94, "RPBE": 1.77}, {"member": "Pt", "r²SCAN": 0.57, "PBEsol": 0.83, "RPBE": 0.51}, {"member": "Au", "note": "From both sites the guest relaxed to within 1 Å of one place, so it makes no hop between them."}, {"member": "Bi", "r²SCAN": 0.12, "PBEsol": 0.08, "RPBE": 0.08}]}, {"quantity": "the energy of forming the vacancy beside the guest and making the hop, over that for the host's own atom, in eV", "methods_and_checks": ["Plane-wave PAW DFT, on paths that a learned potential proposed, in cells of 100 to 120 atoms that learned potentials quenched. The other methods are single points on them, and PBEsol's and RPBE's are scaled to their own volumes. This sort of host hasn't been checked. In metallic glasses, changes between guests in the main method's mean activation over the host's own atom missed those in measured activation energies of diffusion by 105% of their size. Sites differ, and one guest's barriers in one host scatter by a median 60% of their mean."], "members": [{"member": "Li", "r²SCAN": -0.91, "PBEsol": -0.96, "RPBE": -0.98}, {"member": "Be", "note": "Its record lists a doubt.", "r²SCAN": -1.33, "PBEsol": -1.31, "RPBE": -1.3}, {"member": "B", "note": "Its record lists a doubt.", "r²SCAN": -1.41, "PBEsol": -1.56, "RPBE": -1.39}, {"member": "Na", "note": "The guest hardly rests at its start, as its path rises by under 0.05 eV, on the band or in the single points."}, {"member": "Mg", "r²SCAN": -1.18, "PBEsol": -1.2, "RPBE": -1.2}, {"member": "Al", "r²SCAN": -0.74, "PBEsol": -0.79, "RPBE": -0.75}, {"member": "Si", "r²SCAN": -0.81, "PBEsol": -0.76, "RPBE": -0.84}, {"member": "P", "note": "The guest's places with and without the vacancy are 1.2 Å apart, so the difference between two sites might count as binding."}, {"member": "K", "note": "From both sites the guest relaxed to within 1 Å of one place, so it makes no hop between them."}, {"member": "V", "r²SCAN": 0.42, "PBEsol": 0.61, "RPBE": 0.5}, {"member": "Cr"}, {"member": "Mn"}, {"member": "Fe"}, {"member": "Co"}, {"member": "Ni"}, {"member": "Cu", "r²SCAN": -1.07, "PBEsol": -0.96, "RPBE": -1.16}, {"member": "Zn", "r²SCAN": -1.38, "PBEsol": -1.38, "RPBE": -1.45}, {"member": "Ga", "note": "The guest hardly rests at its start, as its path rises by under 0.05 eV, on the band or in the single points."}, {"member": "Ge", "note": "Its record lists a doubt.", "PBEsol": -1.08, "RPBE": -1.15}, {"member": "Y", "note": "The guest hardly rests at its start, as its path rises by under 0.05 eV, on the band or in the single points."}, {"member": "Zr", "r²SCAN": -1.21, "PBEsol": -1.15, "RPBE": -1.01}, {"member": "Nb", "r²SCAN": 0.05, "PBEsol": -0.01, "RPBE": 0.08}, {"member": "Mo", "r²SCAN": 0.69, "PBEsol": 0.71, "RPBE": 0.65}, {"member": "Ru", "note": "Beside the vacancy the guest led to an arrangement that is lower for the host's own atom too, and that gain would count as binding."}, {"member": "Rh", "r²SCAN": 0.57, "PBEsol": 0.64, "RPBE": 0.42}, {"member": "Pd", "r²SCAN": -0.56, "PBEsol": -0.44, "RPBE": -0.61}, {"member": "Ag", "note": "From both sites the guest relaxed to within 1 Å of one place, so it makes no hop between them."}, {"member": "In", "note": "The guest hardly rests at its start, as its path rises by under 0.05 eV, on the band or in the single points."}, {"member": "Sn", "note": "Its record lists a doubt.", "r²SCAN": -1.44, "PBEsol": -1.37, "RPBE": -1.47}, {"member": "Sb", "r²SCAN": -0.85, "PBEsol": -0.92, "RPBE": -0.84}, {"member": "La", "note": "From both sites the guest relaxed to within 1 Å of one place, so it makes no hop between them."}, {"member": "Hf", "r²SCAN": -0.93, "PBEsol": -0.9, "RPBE": -0.78}, {"member": "Ta", "r²SCAN": 0.1, "PBEsol": 0.06, "RPBE": 0.08}, {"member": "W", "r²SCAN": 0.82, "PBEsol": 0.73, "RPBE": 0.7}, {"member": "Re", "PBEsol": 1.16, "RPBE": 1.04}, {"member": "Ir", "r²SCAN": 1.0, "PBEsol": 0.98, "RPBE": 0.88}, {"member": "Pt", "r²SCAN": -0.37, "PBEsol": -0.2, "RPBE": -0.38}, {"member": "Au", "note": "From both sites the guest relaxed to within 1 Å of one place, so it makes no hop between them."}, {"member": "Bi", "r²SCAN": -1.46, "PBEsol": -1.52, "RPBE": -1.39}]}]}